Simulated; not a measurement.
{"formula": "K2AgPbCl5", "space_group": "Cmc2_1", "property": "electric field gradients and quadrupole couplings", "method": {"name": "r²SCAN+rVV10", "program": "dft", "known_error": "In our tests on 74 crystals, 83 quadrupole couplings of various elements lay typically 10% from the measured ones, and within 25% four times in five, though small ones can be far off."}, "notes": ["The gradients are for atoms at rest. Vzz is the tensor's principal value of largest size. A coupling is the size of eQVzz/h, for the isotope's tabulated quadrupole moment Q (Stone, IAEA, INDC(NDS)-0833, 2021). A site's number counts its element's sites in the structure's order.", "Spin–orbit coupling is left out, which can move the gradients at and beside Pb. In our tests it moved some heavy elements' by next to nothing, and Bi's in Bi₂Se₃ by over half.", "We haven't compared a gradient at Pb with measurement, so the known error doesn't cover it.", "The remaining notes are on the crystal's structure and ground state.", "r²SCAN+rVV10 puts Cu's and Ag's filled d levels too high, so such a compound's gap is typically 1 to 2 eV too narrow, and can close.", "With spin–orbit coupling a gap in r²SCAN+rVV10 is usually too narrow, so it needn't be nearer the real one than the gap without."], "caution": "Some of these results are doubtful; see the notes after them.", "values": {"sites": {"K1": {"Vzz_1e21_V_per_m2": 1.0, "asymmetry": 0.99, "isotope": "39K", "quadrupole_coupling_size_MHz": 1.46, "highest_NQR_line_MHz": 0.84}, "K2": {"Vzz_1e21_V_per_m2": 1.01, "asymmetry": 0.45, "isotope": "39K", "quadrupole_coupling_size_MHz": 1.47, "highest_NQR_line_MHz": 0.757}, "Ag": {"Vzz_1e21_V_per_m2": 10.5, "asymmetry": 0.46}, "Pb": {"Vzz_1e21_V_per_m2": 5.2, "asymmetry": 0.65}, "Cl1": {"Vzz_1e21_V_per_m2": 3.75, "asymmetry": 0.64, "Vzz_axis": "along a", "isotope": "35Cl", "quadrupole_coupling_size_MHz": 7.4, "highest_NQR_line_MHz": 3.95}, "Cl2": {"Vzz_1e21_V_per_m2": -5.26, "asymmetry": 0.3, "Vzz_axis": "towards a neighbouring K", "isotope": "35Cl", "quadrupole_coupling_size_MHz": 10.4, "highest_NQR_line_MHz": 5.27}, "Cl3": {"Vzz_1e21_V_per_m2": -4.24, "asymmetry": 0.28, "Vzz_axis": "at 88° to its shortest bond (to Pb)", "isotope": "35Cl", "quadrupole_coupling_size_MHz": 8.38, "highest_NQR_line_MHz": 4.25}, "Cl4": {"Vzz_1e21_V_per_m2": 6.8, "asymmetry": 0.14, "Vzz_axis": "along b (along its bonds to Ag and Pb)", "isotope": "35Cl", "quadrupole_coupling_size_MHz": 13.4, "highest_NQR_line_MHz": 6.73}, "Cl5": {"Vzz_1e21_V_per_m2": 6.81, "asymmetry": 0.01, "Vzz_axis": "along c (towards a neighbouring Ag)", "isotope": "35Cl", "quadrupole_coupling_size_MHz": 13.5, "highest_NQR_line_MHz": 6.73}}}, "structure": {"cell": {"a": 4.261, "b": 17.972, "c": 12.891}, "sites": [["K", "4a", 0, 0.1097, 0], ["K", "4a", 0, 0.1237, 0.3829], ["Ag", "4a", 0, 0.4812, 0.2233], ["Pb", "4a", 0, 0.2062, 0.6819], ["Cl", "4a", 0, 0.0499, 0.6257], ["Cl", "4a", 0, 0.287, 0.0297], ["Cl", "4a", 0, 0.3027, 0.3352], ["Cl", "4a", 0, 0.3637, 0.6871], ["Cl", "4a", 0, 0.4998, 0.914]], "relaxed_in": "r²SCAN+rVV10", "starting_structure": "a calculated one from the Alexandria database"}, "ground_state": {"method": "r²SCAN+rVV10", "program": "dft", "energy_above_hull_meV_per_atom": 20, "magnetic_order": "none"}, "notes_on_the_results": {"notes": ["By Löwdin's projections, Cl2's p orbital along the axis of Vzz holds 1.94 electrons, and the two across it 1.82 each on average; Cl4's p orbital along the axis of Vzz holds 1.78 electrons, and the two across it 1.93 each on average; Cl5's p orbital along the axis of Vzz holds 1.84 electrons, and the two across it 1.94 each on average. These counts move charge from anions to cations, so they compare only between sites with like neighbours, and to about 0.03 electron. In our tests an imbalance of under 0.2 electron followed the gradient poorly.", "Where the asymmetry is near 1, Vzz's sign and axis say little."]}, "run_times": {"this_property": ["r²SCAN+rVV10 single point with electric field gradients (18 atoms, 96 k-points): 13 s on 16 vCPUs (AMD EPYC).", "r²SCAN+rVV10 single point (18 atoms, 96 k-points): 25 s on 16 vCPUs (Intel Xeon).", "Together these used 10 vCPU-minutes."]}}